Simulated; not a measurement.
{"formula": "BiScO3", "space_group": "P2_1/c", "property": "band gap", "method": {"name": "HSE06, without phonons or spin–orbit coupling, but for the values that name the coupling", "program": "dft", "known_error": "In our tests on 56 compounds of Tl, Pb or Bi, HSE06 without spin–orbit coupling missed the measured gap by 0.5 eV on average, and was usually too wide."}, "notes": ["HSE06's band edges were sought on its k-mesh, at points where the ground state's bands lie at or near their edges, and where its own levels pointed to a narrower gap. So a place that symmetry doesn't fix is usually taken from those bands, and is only rough.", "The change that spin–orbit coupling makes to the gap is from HSE06 made self-consistent with it.", "In our tests on 16 gaps under 4 eV, HSE06 with the coupling was 0.2 eV narrower than measured on average, and it can be 1 eV narrower in an ionic crystal.", "Coordinates of k are in the reciprocal axes of the conventional cell."], "structure": {"cell": {"a": 6.638, "b": 5.567, "c": 7.676, "beta": 99.14}, "sites": [["Bi", "4e", 0.1436, 0.2184, 0.142], ["Sc", "4e", 0.4257, 0.7434, 0.0707], ["O", "4e", 0.1297, 0.6558, 0.5783], ["O", "4e", 0.2898, 0.0796, 0.4495], ["O", "4e", 0.4953, 0.5939, 0.3317]], "relaxed_in": "r²SCAN", "starting_structure": "a calculated one from the Alexandria database"}, "values": {"band_gap_eV": 3.85, "gap_type": "indirect", "valence_top_at": "near k = (0, 0.27, 0)", "conduction_bottom_at": "near k = (0.5, 0.37, 0)", "least_direct_gap_eV": 3.95, "least_direct_gap_at": "near k = (0.49, 0.34, −0.02)", "band_gap_with_spin_orbit_eV": 3.63, "least_direct_gap_with_spin_orbit_eV": 3.73}, "ground_state": {"method": "r²SCAN", "program": "dft", "energy_above_hull_meV_per_atom": 57, "band_gap_eV": 3.17, "band_gap_with_spin_orbit_eV": 2.96, "magnetic_order": "none"}, "notes_on_the_results": {"notes": ["The remaining notes are on the crystal's structure and ground state.", "Another structure of this formula, one from the Materials Project in space group C2/c, lies 31 meV per atom below the crystal."]}, "run_times": {"this_property": ["HSE06 single point with band energies, 2 runs (20 atoms): 18 s (18 k-points, bands at 4 k-points) and 23 s (24 k-points, bands at 8 k-points) on 16 vCPUs (AMD EPYC).", "HSE06+SOC single point with band energies (20 atoms, 18 k-points, bands at 4 k-points): 83 s on 32 vCPUs (AMD EPYC).", "Together these used 55 vCPU-minutes."]}}